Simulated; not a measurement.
{"formula": "Ca3WO6", "space_group": "P2_1/c", "property": "lattice thermal conductivity", "of": {"temperature_K": 300}, "method": {"name": "the phonons' Boltzmann equation with three-phonon, four-phonon and isotope scattering, and wave-like tunnelling between branches, on forces from r²SCAN", "program": "The DFT code, phono3py 4.13 and FourPhonon 1.3, with our own scripts for the force constants", "known_error": "In our test of r²SCAN near 300 K on 7 crystals with such strongly damped phonons, it was typically a factor of 1.4 from the measured value, and mostly too low."}, "notes": ["The conductivity is a mean over directions, for the perfect lattice as it is at 0 K, whether or not that survives to this temperature.", "The force constants were fitted to the forces in 70 randomly displaced supercells, with Born charges found by perturbation theory with r²SCAN.", "The strongest bonds set the cubic forces' share, which says little of a loosely held atom.", "The carriers' medians are weighted by the heat that each mode carries, and that of the free path needn't be the product of the other two. These medians follow whichever modes still carry the heat, so more scattering can raise them.", "Branches are counted from the lowest at each wavevector.", "The phonons' mesh has 315 wavevectors, and a listed mode's share of the heat is that of all its equivalent wavevectors together. The modes nearest Γ also stand for the longer waves that the mesh misses, so their shares, and those of the lowest frequencies, depend on the mesh. The four-phonon rates are sampled at random, so the lifetime and share of a mode that is scattered mostly that way can be far off.", "Tunnelling between branches is in the conductivity, and is left out of the shares of the heat and of the medians. Tunnelling isn't calculated again for any figure in grains, with one isotope or without four-phonon scattering.", "The grains' walls are taken to scatter every phonon.", "Wavevectors q are in the reciprocal axes of the conventional cell.", "The values leave out spin–orbit coupling.", "The remaining notes are on the crystal's structure and ground state.", "A real form can lie above another if it is made at high pressure or temperature. DFT can also misrank two forms, as r²SCAN puts rutile above anatase, and hcp Co above bcc.", "In a wide-gap oxide of Ti, V, Nb, Ta, Mo or W, the gap in r²SCAN is typically 0 to 15% below the measured edge of absorption, by our tests."], "caution": "Some of these results are doubtful; see the notes after them.", "structure": {"cell": {"a": 5.527, "b": 5.814, "c": 9.692, "beta": 124.47}, "sites": [["Ca", "2a", 0, 0, 0], ["Ca", "4e", 0.2265, 0.0585, 0.7431], ["W", "2d", 0.5, 0, 0.5], ["O", "4e", 0.1658, 0.1754, 0.4497], ["O", "4e", 0.2609, 0.7251, 0.4279], ["O", "4e", 0.3911, 0.0546, 0.2753]], "relaxed_in": "r²SCAN", "starting_structure": "a measured one from the Crystallography Open Database"}, "values": {"conductivity_W_per_m_K": 2.6, "conductivity_by_axis_W_per_m_K": {"a": 2.5, "b": 2.6, "c": 2.5}, "principal_conductivities_W_per_m_K": [2.4, 2.6, 2.7], "isotopically_pure_conductivity_W_per_m_K": 2.6, "conductivity_in_100_nm_grains_W_per_m_K": 2.1, "lattice_thermal_diffusivity_mm2_per_s": 1.0, "isochoric_heat_capacity_MJ_per_m3_K": 2.54, "heat_carriers": {"median_free_path_nm": 18, "median_speed_km_per_s": 3.1, "median_lifetime_ps": 4.4, "percent_of_heat_capacity_that_carries_half_the_heat": 0.54}, "frequency_below_which_heat_is_carried_cm-1": {"50%": 57, "90%": 259}, "percent_of_heat_by_frequency_cm-1": {"0 to 50": 34, "50 to 100": 39, "100 to 150": 8, "150 to 200": 5, "200 to 250": 4, "250 to 300": 3, "300 to 350": 2, "350 to 400": 2, "over 400": 3}, "percent_of_heat_by_branch": {"1": 23, "2": 24, "3": 22, "4": 2, "5": 2, "6": 2, "7 to 60": 25}, "modes_that_carry_the_most_heat": [{"branch": 3, "at": "q = (0, 1/7, 0)", "equivalent_wavevectors": 2, "frequency_cm-1": 56, "speed_km_per_s": 6.4, "lifetime_ps": 8.9, "percent_of_heat": 3.9}, {"branch": 1, "at": "q = (0, 1/7, 0)", "equivalent_wavevectors": 2, "frequency_cm-1": 28, "speed_km_per_s": 3.3, "lifetime_ps": 30, "percent_of_heat": 3.4}, {"branch": 3, "at": "q = (0, 0, 1/5)", "equivalent_wavevectors": 2, "frequency_cm-1": 54, "speed_km_per_s": 6.1, "lifetime_ps": 9.7, "percent_of_heat": 3.4}, {"branch": 3, "at": "q = (1/9, 0, 0)", "equivalent_wavevectors": 2, "frequency_cm-1": 52, "speed_km_per_s": 6.0, "lifetime_ps": 9.2, "percent_of_heat": 3.2}, {"branch": 3, "at": "q = (1/9, 0, −1/5)", "equivalent_wavevectors": 2, "frequency_cm-1": 47, "speed_km_per_s": 6.0, "lifetime_ps": 9.5, "percent_of_heat": 3.1}, {"branch": 2, "at": "q = (1/9, 0, 0)", "equivalent_wavevectors": 2, "frequency_cm-1": 30, "speed_km_per_s": 3.6, "lifetime_ps": 23, "percent_of_heat": 2.8}, {"branch": 1, "at": "q = (1/9, 0, 0)", "equivalent_wavevectors": 2, "frequency_cm-1": 27, "speed_km_per_s": 3.1, "lifetime_ps": 23, "percent_of_heat": 2.1}, {"branch": 1, "at": "q = (1/9, 1/7, 0)", "equivalent_wavevectors": 4, "frequency_cm-1": 42, "speed_km_per_s": 3.4, "lifetime_ps": 11, "percent_of_heat": 2.1}], "heat_capacity_weighted_anharmonic_linewidth_percent_of_frequency": 4.3, "cubic_forces_at_classical_thermal_displacements_percent_of_harmonic": 16, "four_phonon_percent_of_heat_carrying_phonons_scattering": 18, "tunnelling_percent_of_conductivity": 25}, "ground_state": {"method": "r²SCAN", "program": "dft", "energy_above_hull_meV_per_atom": 8, "magnetic_order": "none"}, "notes_on_the_results": {"notes": ["The direction of the lowest principal value lies 17° from a.", "The conductivity would be 21% higher without four-phonon scattering, and unchanged in the relaxation-time approximation.", "Our own correction for the longest sound waves, which phono3py's mesh samples poorly, gives 14% of the conductivity.", "At 300 K its phonons are strongly damped. Heat then also shifts their frequencies, which is left out, and can change the value by a third or more.", "A separate calculation of its harmonic spectrum, by frozen waves, found no imaginary mode at its own wavevectors.", "The remaining notes are on the crystal's structure and ground state.", "The crystal lies 8 meV per atom above another structure of this formula, one from the Materials Project in space group R-3."]}, "run_times": {"this_property": ["Drawing of randomly displaced supercells: 2 s on 4 vCPUs (AMD EPYC).", "r²SCAN single point, 74 runs: from 11 s (60 atoms, 2×2×2 k-mesh) to 35 s (100 atoms, 2×2×2 k-mesh) on 16 vCPUs, summing to 25 min.", "r²SCAN DFPT permittivity and Born charges with their ground state (20 atoms, 36 k-points, 144-point k-mesh for the field's response in a reduced basis): 1.9 min on 16 vCPUs (AMD EPYC).", "phono3py and FourPhonon, phonon Boltzmann transport with three-phonon scattering and randomly sampled four-phonon processes, after a fit of force constants to given forces (20 atoms, 315 three-phonon q-points): 5.1 min on 16 vCPUs (AMD EPYC).", "Together these used 8.5 vCPU-hours."]}}